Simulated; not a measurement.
{"what": "The passage of one Al atom through graphene with a trivacancy.", "series": ["Metals through graphene with a trivacancy (the metal changes)", "Al through openings in graphene (the opening changes)"], "method": "Plane-wave PAW DFT in our DFT code, with a smooth cutoff about 390 eV, Gaussian smearing of 0.05 eV, a dipole correction and a search for lower electronic states at each minimum and top. Structures, and every value that names no other method, are from r²SCAN+rVV10 on a shifted 2×2 k-mesh, at its own lattice constant. The values of HSE06+rVV10, rev-vdW-DF2, RPBE are single points at those structures, and not their own minima or saddles. HSE06's rVV10 has our DFT code's own fitted damping. RPBE has no dispersion. Each value under energies includes the change that r²SCAN+rVV10 gave on a shifted 4×4 k-mesh. The periodic cell is neutral, with one guest, and the sheet free-standing, with no substrate, metal film or field. Energies are static, with no zero-point or thermal terms, and with collinear spin and no spin–orbit coupling.", "search": "The learned potential PET-MAD-S 1.6 proposed the structures: it dropped the atom on up to ten spots of each face (or of one, where they're alike) and put it at 16 random places in the sheet, all within 2.9 Å of the defect's middle, and relaxed 1 way through, of which 1 had its minima relaxed in DFT. The minima and tops given here were then relaxed in r²SCAN+rVV10, with every atom free and the cell fixed, the tops by a climbing elastic band. The atom was also dropped into the widest channel, and straight over the potential's best landing, in r²SCAN+rVV10 itself. The path is the lowest over all those hops, which may be joined through copies by symmetry. Hops that looked far lower than the highest weren't climbed. No path was tried on which the atom stays behind in place of one of the sheet's, so a lower route may exist.", "lab_check": "The barriers are unchecked, as we found no measured one for a metal's passage through a known opening. Against related measurements, mostly on supported sheets or bulk crystals, r²SCAN+rVV10 missed two of our marks. Taking a top under the free atom's energy plus 0.3 eV as passable, it gave 4 of 5 reported outcomes (3 of them inferred with DFT's help), but not the only one that was blocked, Au at bilayer silica. For K on graphene it gave a binding 46% (0.46 eV) stronger, and a height just over 7% lower, than those on graphite, against marks of 25% and 7%. It met our marks on 6 bond lengths in graphene's holes (1.2% off on average; 4 are EXAFS fits of N-doped carbon powders) and on adatoms' sites and magnetism (5 of 6 right, but not Co's site).", "known_errors": "The search can miss a lower path or minimum. A second one, with other random starts and twice the effort, moved 5 of 58 random cases' barriers by over 0.1 eV: one down by 0.4 eV (53%), and four up by 8 to 14%. Another learned potential led DFT to a barrier over 0.1 eV lower in 2 of 27 (by 4 to 5%), and to such a deeper minimum in 1 of 28 (by 7% of its binding). Cells about twice as large moved 10 barriers by 0.05 eV on average (1.5% of their mean, but 45% of the smallest), and their binding energies by up to 7%, though the cases that depend most on the k-mesh weren't among them. In 4 cases VASP, on the same structures, differed by up to 0.02 eV in the barrier (at most 8%) and up to 0.13 eV in the binding energy (29% of that one).", "definitions": "A minimum counts if the guest has pulled none of the sheet's atoms from its place and lies within 3.7 Å of the defect's axis, or else only where no other was found. A landing is the lowest such one that an atom dropped from that side relaxed into, which can lie within the sheet, or at which the proposed paths stopped at over 0.5 Å from the middle on that side, if the way from there has the same top. A barrier is the path's top over that landing, so it leaves out the energy to get away again afterwards. The binding energy is the free atom's and the empty sheet's, less that of the deepest minimum that counts, which needn't lie on the path. A height is over the sheet's middle plane, as that lies about the atom. The solid metal is fcc Al.", "empty_sheet": {"cell": "C69", "unstrained_lattice_constant_A": 2.455, "faces_are_alike": true, "widest_straight_channel_radius_to_the_nuclei_A": 1.91, "buckling_A": 0.0, "cell_moment_muB": {"r²SCAN+rVV10": 1.0, "HSE06+rVV10": 1.0, "rev-vdW-DF2": 1.0, "RPBE": 1.0}, "about_the_moments": "On the finer k-mesh r²SCAN+rVV10 gives the cell 0.5 μB, so these moments, and the splitting of any levels, come partly from the coarser one.", "work_function_of_the_upper_face_eV": 4.8, "about": "This is the lowest form that was found from starts near the plain cut. One whose atoms have hopped to other sites could be lower.", "largest_move_as_the_opening_relaxed_A": 0.47}, "free_atom_moment_muB": {"r²SCAN+rVV10": 1.0, "HSE06+rVV10": 1.0, "rev-vdW-DF2": 1.0, "RPBE": 1.0}, "outcome": "In r²SCAN+rVV10 the opening holds the atom 5.3 eV more tightly than the perfect sheet does, so getting away costs more than passing.", "energies": {"barrier_from_above_eV": {"r²SCAN+rVV10": 0.1, "HSE06+rVV10": 0.04, "rev-vdW-DF2": 0.18, "RPBE": 0.27}, "binding_energy_eV": {"r²SCAN+rVV10": 6.39, "HSE06+rVV10": 6.56, "rev-vdW-DF2": 5.81, "RPBE": 5.06}, "top_over_the_free_atom_eV": {"r²SCAN+rVV10": -6.29, "HSE06+rVV10": -6.52, "rev-vdW-DF2": -5.64, "RPBE": -4.78}, "deepest_minimum_over_the_solid_metal_eV": {"r²SCAN+rVV10": -2.65}, "top_over_the_solid_metal_eV": {"r²SCAN+rVV10": -2.56}, "deepest_minimum_over_an_adatom_on_the_perfect_sheet_eV": {"r²SCAN+rVV10": -5.31, "HSE06+rVV10": -5.43, "rev-vdW-DF2": -4.67, "RPBE": -4.41}, "top_over_an_adatom_on_the_perfect_sheet_eV": {"r²SCAN+rVV10": -5.22, "HSE06+rVV10": -5.39, "rev-vdW-DF2": -4.49, "RPBE": -4.13}}, "agreement": {"barrier_from_above": "The 4 functionals span 0.23 eV (230% of r²SCAN+rVV10's value), and agree on the sign.", "binding_energy": "The 4 functionals span 1.50 eV (23% of r²SCAN+rVV10's value), and agree on the sign.", "top_over_the_free_atom": "The 4 functionals span 1.74 eV (28% of r²SCAN+rVV10's value), and agree on the sign."}, "landing_from_above": {"height_A": 0.2, "nearest_neighbours_A": {"C": [1.87, 1.87, 1.92]}, "guest_hirshfeld_moment_muB": 0.03, "guest_bader_charge_e": 2.34, "sheet_bonds_opened": ["C–C from 1.81 to 2.78 Å"], "largest_move_of_a_sheet_atom_A": 0.78, "cell_moment_muB": {"r²SCAN+rVV10": 1.0, "HSE06+rVV10": 1.0, "rev-vdW-DF2": 0.0, "RPBE": 0.89}, "work_function_of_the_upper_face_eV": 4.41}, "top_of_the_path": {"height_A": -0.01, "nearest_neighbours_A": {"C": [1.85, 1.85, 1.91]}, "guest_hirshfeld_moment_muB": 0.04, "guest_bader_charge_e": 2.35, "sheet_bonds_opened": ["C–C from 1.81 to 2.72 Å"], "largest_move_of_a_sheet_atom_A": 0.49, "cell_moment_muB": {"r²SCAN+rVV10": 1.0, "HSE06+rVV10": 1.0, "rev-vdW-DF2": 0.89, "RPBE": 0.97}, "work_function_of_the_upper_face_eV": 4.41, "energy_of_bending_the_sheet_alone_eV": 1.69}, "path": {"about": "From above to below, in r²SCAN+rVV10, without the finer mesh. Energies count from the landing from above, and the images' include the smearing's entropy.", "steps": [{"minimum_eV": 0.0, "height_A": 0.2, "nearest_neighbours_A": {"C": [1.87, 1.87, 1.92]}}, {"hop": "climbed", "top_eV": 0.1, "images_height_A": [0.2, 0.1, -0.01, -0.1, -0.2], "images_eV": [0.0, 0.03, 0.1, 0.03, 0.0], "images_cell_moment_muB": [1.0, 1.0, 1.0, 1.0, 1.0]}, {"minimum_eV": 0.0, "height_A": -0.2, "nearest_neighbours_A": {"C": [1.87, 1.87, 1.92]}}], "crosses_this_far_from_the_axis_A": 0.8}, "structures": {"about": "Cartesian positions in Å, from r²SCAN+rVV10, of the guest and of 24 of the sheet's atoms about its way.", "cell": [[14.728, 0.0, 0.0], [-7.364, 12.755, 0.0], [0.0, 0.0, 14.0]], "empty": ["C -1.23 2.19 0.00", "C 0.00 1.60 0.00", "C -1.24 3.63 0.00", "C 2.44 -4.03 0.00", "C 1.39 -1.63 0.00", "C 2.46 -2.60 0.00", "C 2.37 -0.11 0.00", "C 3.69 -0.62 0.00", "C 1.23 2.19 0.00", "C 2.40 1.37 0.00", "C 0.00 4.33 0.00", "C 1.24 3.63 0.00", "C 3.74 -2.02 0.00", "C 4.90 0.11 0.00", "C 3.64 2.16 0.00", "C -3.69 -0.61 0.00", "C -3.74 -2.02 0.00", "C -2.46 -2.60 0.00", "C -2.38 -0.10 0.00", "C -3.65 2.17 0.00", "C -2.40 1.37 0.00", "C 0.00 -3.87 0.00", "C -1.38 -1.64 0.00", "C 0.00 -2.23 0.00"], "landing_from_above": ["Al 0.79 -0.21 0.35", "C -1.14 2.20 0.10", "C 0.09 1.57 0.28", "C -1.20 3.64 0.06", "C 2.42 -4.08 -0.07", "C 1.12 -1.99 -0.11", "C 2.38 -2.65 0.00", "C 2.57 0.27 0.65", "C 3.70 -0.51 0.38", "C 1.27 2.32 0.35", "C 2.56 1.64 0.47", "C 0.01 4.38 0.09", "C 1.25 3.72 0.19", "C 3.63 -1.94 0.18", "C 4.94 0.17 0.23", "C 3.75 2.33 0.24", "C -3.68 -0.63 -0.12", "C -3.76 -2.03 -0.14", "C -2.52 -2.69 -0.17", "C -2.41 -0.05 -0.10", "C -3.61 2.17 -0.08", "C -2.35 1.40 -0.04", "C -0.07 -4.08 -0.19", "C -1.39 -1.91 -0.17", "C -0.11 -2.63 -0.18"], "top_of_the_path": ["Al 0.76 -0.20 -0.01", "C -1.15 2.21 0.00", "C 0.09 1.58 -0.01", "C -1.20 3.65 0.00", "C 2.42 -4.09 -0.01", "C 1.11 -2.03 -0.01", "C 2.38 -2.66 -0.01", "C 2.55 0.28 -0.01", "C 3.70 -0.50 -0.01", "C 1.28 2.33 0.00", "C 2.56 1.65 0.00", "C 0.01 4.39 0.00", "C 1.25 3.73 0.00", "C 3.63 -1.94 -0.01", "C 4.94 0.17 0.00", "C 3.76 2.34 0.00", "C -3.68 -0.63 0.00", "C -3.76 -2.03 0.00", "C -2.52 -2.70 0.00", "C -2.42 -0.03 0.00", "C -3.61 2.18 0.00", "C -2.36 1.41 0.00", "C -0.07 -4.11 0.00", "C -1.38 -1.94 0.00", "C -0.12 -2.67 -0.01"]}, "run_times": ["relaxation with r²SCAN+rVV10 in our DFT code (2 atoms): 4 s on 8 vCPUs (AMD EPYC).", "starting structures, relaxed by the learned potential PET-MAD-S 1.6 (69 atoms): 50 s on 4 vCPUs (AMD EPYC).", "r²SCAN+rVV10 relaxations in our DFT code, with searches for lower electronic states, 23 runs (69 to 70 atoms): 84 to 441 s each on 16 vCPUs (AMD EPYC, Intel Xeon).", "a search for resting places and paths, by the learned potential PET-MAD-S 1.6 (70 atoms): 232 s on 8 vCPUs (AMD EPYC).", "r²SCAN+rVV10 climbing elastic band in our DFT code, with a search for lower electronic states at its top, 2 runs (70 atoms): 421 to 523 s each on 16 vCPUs (AMD EPYC, Intel Xeon).", "single points in our DFT code, with searches for lower electronic states, by r²SCAN+rVV10, rev-vdW-DF2, RPBE, 4 runs (1 to 70 atoms): 145 to 450 s each on 16 vCPUs (AMD EPYC).", "HSE06+rVV10 single point in our DFT code, started from r²SCAN+rVV10's, with searches for lower electronic states, 4 runs (1 to 70 atoms): 24 to 37 s each on one H200.", "single points in our DFT code, with searches for lower electronic states, by r²SCAN+rVV10 (69 atoms): 149 s on 16 vCPUs (AMD EPYC).", "r²SCAN+rVV10 relaxation of the solid metal in our DFT code (1 atoms): 6 s on 8 vCPUs (AMD EPYC)."]}